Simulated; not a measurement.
{"formula": "Li2CdSiS4", "space_group": "Pmn2_1", "property": "Bader charges", "method": {"name": "r²SCAN, with Bader's analysis of the density", "program": "our DFT code", "known_error": "In our tests on over 100 crystals, our DFT code's and VASP's mean charges of an element differed by 0.01 e in the median, and by about 0.3 e at most, in perchlorates, where our DFT code's match a calculation with all the electrons."}, "notes": ["A Bader charge is not an oxidation state: in a salt it's usually smaller, and in an alloy it also counts how the atoms share the space.", "Our own script averages the atoms' charges, and gives any maximum of the density on a bond between two like atoms of a non-metal or metalloid to those atoms.", "The remaining notes are on the crystal's structure and ground state.", "The gap in r²SCAN is typically 20 to 30% too narrow, by our tests."], "structure": {"cell": {"a": 7.662, "b": 6.801, "c": 6.342}, "sites": [["Li", "4b", 0.2457, 0.1702, 0], ["Cd", "2a", 0, 0.3554, 0.4998], ["Si", "2a", 0, 0.6756, 1.0006], ["S", "2a", 0, 0.3761, 0.903], ["S", "2a", 0, 0.6947, 0.3361], ["S", "4b", 0.223, 0.8282, 0.8825]], "relaxed_in": "r²SCAN", "starting_structure": "a calculated one from the Open Quantum Materials Database"}, "values": {"mean_charges_e": {"Li": 0.89, "Cd": 0.96, "Si": 2.72, "S": -1.36}, "mean_basin_volumes_Å3": {"Li": 3.6, "Cd": 20.2, "Si": 5.7, "S": 33.0}}, "ground_state": {"method": "r²SCAN", "program": "our DFT code", "energy_above_hull_meV_per_atom": 0, "magnetic_order": "none"}, "run_times": {"this_property": ["Our DFT code, r²SCAN single point with Bader charges (16 atoms, 120 k-points): 27 s on 4 vCPUs (AMD EPYC)."]}}